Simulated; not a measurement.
{"formula": "Ba2SrTeO6", "space_group": "C2/m", "property": "lattice thermal conductivity", "of": {"temperature_K": 600}, "method": {"name": "the phonons' Boltzmann equation with three-phonon, four-phonon and isotope scattering, and wave-like tunnelling between branches, on forces from r²SCAN", "program": "The DFT code, phono3py 4.13 and FourPhonon 1.3, with our own scripts for the force constants", "known_error": "In our tests near 300 K, some in PBEsol, crystals that were too anharmonic for this method or had imaginary modes came out at 0.3 to 4 times the measured value."}, "notes": ["The crystal is taken as perfectly ordered, and any mixing of its elements on one kind of site, as in a solid solution, would usually lower the conductivity, and greatly if their masses differ widely.", "An element's sites are numbered in the order in which the structure lists them.", "Wavevectors q are in the reciprocal axes of the conventional cell.", "The values leave out spin–orbit coupling.", "The remaining notes are on the crystal's structure and ground state.", "The gap in r²SCAN is typically 20 to 30% too narrow, by our tests."], "caution": "Some of these results are doubtful; see the notes after them.", "values": {"conductivity_W_per_m_K": null}, "structure": {"cell": {"a": 10.499, "b": 6.054, "c": 6.127, "beta": 125.22}, "sites": [["Ba", "4i", 0.2482, 0, 0.7448], ["Sr", "2a", 0, 0, 0], ["Te", "2d", 0, 0.5, 0.5], ["O", "4i", 0.2786, 0, 0.2214], ["O", "8j", 0.0307, 0.2746, 0.3108]], "relaxed_in": "r²SCAN", "starting_structure": "a calculated one from the Open Quantum Materials Database"}, "ground_state": {"method": "r²SCAN", "program": "dft", "energy_above_hull_meV_per_atom": 0, "magnetic_order": "none"}, "notes_on_the_results": {"notes": ["The conductivity isn't settled, since at 600 K the calculated widths of its phonons are on average 15.4% of their frequencies, counting none as over 100%, and we trust this perturbation theory only up to 8%. Without four-phonon scattering, whose calculated rates are unsure once they are so high, the mean width would be 7.0%. The fitted force constants give no imaginary phonon.", "The solution itself came to 0.73 W/(m K), as a mean over directions. That and the figures below may be far off, and count as no values. In our tests, crystals that were too anharmonic mostly came out at 0.4 to 0.9 times their measured conductivities, but CuI at 4 times. The force constants were fitted to the forces in 142 randomly displaced supercells, with Born charges found by perturbation theory with r²SCAN.", "By direction, the solution came to 0.71 W/(m K) along a, 0.71 along b and 0.75 along c.", "The heat capacity is 2.45 MJ/(m³ K). In displacements as large as classical thermal motion's, the cubic forces are 20% of the harmonic ones. The strongest bonds set that figure, which says little of a loosely held atom. Over all the modes, most of which carry little heat, the phonons' widths are on average 15.4% of their frequencies, and would be 7.0% without four-phonon scattering. Four-phonon collisions make 39% of the scattering of those that carry the heat.", "Half of the heat is carried by phonons below 117 cm⁻¹, and nine tenths below 425, in a spectrum that reaches 726 and whose widest gap runs from 454 to 588. Half is carried by free paths of over 0.68 nm, in modes that hold 6.5% of the heat capacity. Half is carried by phonons that are faster than 1.9 km/s, and half by those that live longer than 0.41 ps. These medians follow whichever modes still carry the heat, so more scattering can raise them.", "By frequency, in steps of 50 cm⁻¹ from zero, the shares of the heat are 25, 20, 21, 10, 5, 2, 0, 3, 10 and 0%, with 5% above 500. By branch, counted from the lowest at each wavevector, the first 6 carry 9, 22, 6, 3, 2 and 2%, and the other 24 together 56%.", "These are the 8 modes with the largest shares of the heat on this mesh of 990 wavevectors, each with its number of equivalent wavevectors, its frequency, speed and lifetime, and their joint share: branch 2 at q = (0, 0, 1/9), ×2, 23 cm⁻¹, 3.2 km/s, 10 ps, 3.9%; branch 2 at q = (1/5, 0, −1/9), ×2, 23 cm⁻¹, 3.2 km/s, 4.8 ps, 1.8%; branch 3 at q = (1/5, 0, −1/9), ×2, 37 cm⁻¹, 5.2 km/s, 1.1 ps, 1.0%; branch 2 at q = (1/5, 0, 0), ×2, 20 cm⁻¹, 2.5 km/s, 4.0 ps, 0.9%; branch 3 at q = (0, 0, 1/9), ×2, 37 cm⁻¹, 4.8 km/s, 1.0 ps, 0.9%; branch 3 at q = (0, 1/11, 0), ×2, 27 cm⁻¹, 5.3 km/s, 1.1 ps, 0.8%; branch 2 at q = (0, 1/11, 1/9), ×4, 24 cm⁻¹, 3.1 km/s, 1.4 ps, 0.8%; branch 2 at q = (1/5, 1/11, −1/9), ×4, 26 cm⁻¹, 3.2 km/s, 1.3 ps, 0.7%. The modes nearest Γ also stand for the longer waves that the mesh misses, so their shares, and those of the lowest frequencies, depend on the mesh. The four-phonon rates are sampled at random, so the lifetime and share of a mode that is scattered mostly that way can be far off.", "It would be 42% higher without four-phonon scattering, the same with one isotope of each element, and 1% lower by relaxation times, which treat every collision as resisting the flow. Tunnelling between modes gives 60% of it, or 0.43 W/(m K), which is left out of the shares of the heat above. Our own correction for the longest sound waves, which phono3py's mesh samples poorly, gives 3% of the conductivity. In grains of 100 nm, whose walls scatter every phonon, it is 0.72 W/(m K), or 99% as much. That includes 0.43 W/(m K) of tunnelling, which was calculated again with the walls' scattering added to the modes' widths. Of the heat in those grains, tunnelling aside, half is carried below 120 cm⁻¹ and nine tenths below 426, and the lowest three branches carry 35%. With tunnelling, the conductivity within such a grain is 0.71 W/(m K) along a, 0.71 along b and 0.75 along c. Tunnelling isn't calculated again for the mean values without four-phonon scattering and with one isotope of each element, but is held at 0.43 W/(m K).", "By the fitted force constants, the lowest optical mode at Γ is 39 cm⁻¹, with 100% of its kinetic energy on O (88% on O2 and 12% on O1); and the lowest mode of the waves that double the cell, at the zone-boundary point q = (1, 0, 0), is 27 cm⁻¹, with 53% of its kinetic energy on Ba and 47% on O (45% on O2). Under 40 cm⁻¹ the fit can be off by tens of cm⁻¹, and can hide a weak instability. A mode can be low because its atoms are heavy, so these shares needn't show which atom is held most loosely.", "At 600 K its phonons are strongly damped. Heat then also shifts their frequencies, which is left out, and can change the value by a third or more.", "A separate calculation of its harmonic spectrum, by frozen waves, found no imaginary mode at its own wavevectors."]}, "run_times": {"this_property": ["Drawing of randomly displaced supercells: 2 s on 4 vCPUs (AMD EPYC).", "r²SCAN single point, 132 runs: from 7 s (30 atoms, 4 k-points) to 29 s (50 atoms, 4 k-points) on 4 vCPUs (AMD EPYC), summing to 38 min.", "r²SCAN single point, 14 runs (50 atoms): from 8 s to 12 s (both of those: 2×2×2 k-mesh) on 16 vCPUs (AMD EPYC), summing to 2.2 min.", "r²SCAN DFPT permittivity and Born charges with their ground state (10 atoms, 4×4×4 k-mesh, further k-points of its own for the field's response): 14 s on 16 vCPUs (AMD EPYC).", "phono3py and FourPhonon, phonon Boltzmann transport with three-phonon scattering and randomly sampled four-phonon processes, after a fit of force constants to given forces (10 atoms, 990 three-phonon q-points): 4.8 min on 16 vCPUs (AMD EPYC).", "Together these used 4.5 vCPU-hours."]}}